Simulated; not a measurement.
{"formula": "TeO2", "space_group": "Ima2", "property": "elastic stiffness", "method": {"name": "r²SCAN, from the stresses under strains of about 1% with the atoms relaxed, at 0 K", "program": "dft", "known_error": "In our tests of r²SCAN on semiconductors and insulators without moments, the bulk modulus was typically 6% from the measured one (167 crystals), and the shear modulus 4%, mostly too high (57)."}, "notes": ["The constants are the independent ones, in Voigt's notation, with x along a and y in the plane of a and b.", "The first three moduli are a polycrystal's, as Hill's means of Reuss's and Voigt's bounds, and they give the sound speeds and the Debye temperature. The hydrostatic bulk modulus is a single crystal's, in the limit of zero pressure. The minimum conductivity is Cahill's estimate of what vibrations alone would carry in the same solid fully disordered, at high temperature, and isn't the crystal's.", "An elastically stable crystal can still have unstable vibrations.", "The values leave out spin–orbit coupling.", "The remaining notes are on the crystal's structure and ground state.", "The gap in r²SCAN is typically 20 to 30% too narrow, by our tests.", "With spin–orbit coupling a gap in r²SCAN is usually too narrow, so it needn't be nearer the real one than the gap without."], "caution": "Some of these results are doubtful; see the notes after them.", "values": {"bulk_modulus_GPa": 34.0, "shear_modulus_GPa": 24.0, "young_modulus_GPa": 58.2, "poisson_ratio": 0.21, "elastically_stable": true, "elastic_constants_GPa": {"C11": 176, "C12": 2.4, "C13": 15.4, "C22": 85.3, "C23": 6.4, "C33": 42.2, "C44": 28.6, "C55": 9.2, "C66": 15.8}, "density_g_per_cm3": 5.22, "hydrostatic_bulk_modulus_GPa": 28.9, "bulk_modulus_bounds_GPa": [28.9, 39.2], "shear_modulus_bounds_GPa": [18.5, 29.4], "universal_anisotropy_index": 3.3, "bulk_over_shear_modulus": 1.42, "young_moduli_along_x_y_z_GPa": [171, 84.3, 40.4], "linear_compressibilities_along_x_y_z_per_TPa": [3.71, 10.1, 20.8], "longitudinal_sound_speed_km_per_s": 3.55, "transverse_sound_speed_km_per_s": 2.14, "mean_sound_speed_km_per_s": 2.37, "debye_temperature_K": 275, "minimum_lattice_thermal_conductivity_W_per_m_K": 0.66}, "measured": ["Measured on TeO2 (tetragonal, P41212): Debye temperature 232 K (single crystal, calorimetric, low-temperature limit, from heat capacity at 0.06-0.28 K, relaxation calorimetry).", "Measured on TeO2 (amorphous): Debye temperature 249 K (298 K, from elastic constants, sound velocity).", "Measured on TeO2 (P41212): Poisson's ratio 0.33.", "Measured on TeO2 (tetragonal, P41212): Poisson's ratio 0.314 (298 K, Hill average from single-crystal constants, ultrasonic pulse).", "Measured on TeO2 (tetragonal, P41212): Poisson's ratio 0.31 (298 K, Hill average from single-crystal constants, ultrasonic pulse).", "Measured on TeO2 (P41212): Young's modulus 45 GPa.", "Measured on TeO2 (P41212): bulk modulus 46 GPa.", "Measured on TeO2 (tetragonal, P41212): bulk modulus 44.4 GPa.", "Measured on TeO2 (P41212): density 5.9 g/cm³.", "Measured on TeO2 (paratellurite, P41212): density 5.9 g/cm³ (single crystal, 293 K).", "Measured on TeO2 (P41212): density 5.75 g/cm³.", "Measured on TeO2 (tetragonal, P41212): longitudinal speed of sound 3.472 km/s (293 K, Hill average from single-crystal constants, ultrasonic pulse).", "Measured on TeO2 (tetragonal, P41212): longitudinal speed of sound 3.512 km/s (298 K, Hill average from single-crystal constants, ultrasonic pulse).", "Measured on TeO2 (P43212): mean speed of sound 1.907 km/s (single crystal, 303 K).", "Measured on TeO2 (tetragonal, P41212): shear modulus 18.99 GPa (298 K, Hill average from single-crystal constants, ultrasonic pulse).", "Measured on TeO2 (amorphous): shear modulus 20.6 GPa (298 K, ultrasonic).", "Measured on TeO2 (tetragonal, P41212): shear modulus 20.42 GPa (293 K, Hill average from single-crystal constants, ultrasonic pulse).", "Measured on TeO2 (P41212): transverse speed of sound 0.617 km/s (slow shear wave).", "Measured on TeO2 (paratellurite, P41212): transverse speed of sound 0.616 km/s (single crystal, slow shear mode, minimum over propagation directions)."], "structure": {"cell": {"a": 6.885, "b": 13.096, "c": 4.502}, "sites": [["Te", "4b", 0.25, 0.127, 0], ["Te", "4b", 0.25, 0.6437, 0.2071], ["O", "4b", 0.25, 0.5146, 0.517], ["O", "4b", 0.25, 0.7048, 0.5908], ["O", "8c", 0.0556, 0.148, 0.7104]], "relaxed_in": "r²SCAN", "starting_structure": "a calculated one from the Alexandria database"}, "ground_state": {"method": "r²SCAN", "program": "dft", "energy_above_hull_meV_per_atom": 35, "magnetic_order": "none"}, "notes_on_the_results": {"notes": ["The crystal is so anisotropic that its polycrystal's moduli are only a rough guide.", "The remaining notes are on the crystal's structure and ground state.", "The crystal lies 35 meV per atom above another structure of this formula, a measured one (COD 1520934) in space group P2_12_12_1.", "Another structure of this formula, a measured one (COD 1530871) in space group P4_32_12, lies 34 meV per atom below the crystal."]}, "run_times": {"this_property": ["r²SCAN relaxation in a fixed cell for the elastic constants, 7 runs (12 atoms, 120 k-points): from 13 s (4 steps) to 26 s (8 steps) on 16 vCPUs (AMD EPYC), summing to 2.4 min."]}}